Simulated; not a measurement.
{"formula": "ZnRhF6", "space_group": "P-31c", "property": "phonon spectrum", "method": {"name": "harmonic phonons by finite displacements in r²SCAN", "program": "The DFT code for the forces and phonopy 4.13 for the interpolation, with our own scripts for the force constants and sums", "known_error": "In our tests of r²SCAN on magnetic insulators, mostly with a U, the highest optical frequency at Γ, without any longitudinal shift, was typically 1% from the measured one and at worst 35% (17 crystals), and the entropy, which lacks the spins' part, up to 22% too low (4)."}, "notes": ["The force constants are from frozen waves at 4 distinct wavevectors, on a superlattice that is at least 9 Å across.", "The LO–TO splitting is from Born charges and ε∞ found by perturbation theory with PBEsol+U, on the crystal as relaxed in PBEsol+U, with a U of 3.5 eV on Rh, so the longitudinal modes and the highest frequency are less sure than the rest.", "On a superlattice under 10 Å across the displacements may be off by 5% or more, since it has few of the long waves on which they rest.", "The sums over the modes are given whether or not the crystal survives to each temperature, and leave out anharmonicity, thermal expansion and the spins' part.", "An instability between the calculated wavevectors could be missed, as could a weak one to a uniform strain.", "The Debye temperature is that of a Debye spectrum with the same mean frequency, and can lie far from the usual one, which rests on the sound waves.", "The dispersion's lines are in the reciprocal axes of the conventional cell, and run from Γ up to the wave that doubles the primitive cell. A point with * is interpolated, which is least sure for the lowest branches, and can make a real mode imaginary. At ζ = 0 the longitudinal modes have their shift for that direction. On a superlattice under 10 Å across, a low mode with * can be off by half or more, as one was in our test of HfVGe.", "The remaining notes are on the crystal's structure and ground state.", "r²SCAN can choose the wrong magnetic order, or give one to a crystal that really has none."], "caution": "The crystal's structure or ground state is in some doubt; see the notes after the results.", "values": {"has_imaginary_modes": false, "highest_frequency_cm-1": 662, "optical_frequencies_at_gamma_cm-1": [91, 91, 92, 92, 135, 135, 137, 151, 168, 168, 171, 171, 181, 191, 191, 199, 199, 221, 227, 227, 233, 247, 276, 280, 304, 304, 305, 323, 323, 332, 332, 336, 345, 352, 352, 357, 357, 538, 538, 559, 559, 564, 596, 607, 662], "frequencies_at_zone_boundary_cm-1": {"A": [45, 45, 45, 45, 81, 81, 125, 125, 125, 125, 173, 173, 173, 173, 187, 187, 199, 199, 199, 199, 231, 231, 261, 261, 261, 261, 268, 268, 290, 290, 330, 330, 330, 330, 346, 346, 356, 356, 356, 356, 549, 549, 549, 549, 601, 601, 658, 658], "M": [67, 79, 88, 93, 94, 103, 107, 113, 133, 136, 140, 149, 169, 169, 175, 177, 180, 202, 216, 220, 237, 239, 239, 249, 257, 266, 269, 283, 286, 295, 299, 308, 308, 336, 352, 357, 360, 380, 412, 506, 539, 544, 571, 573, 584, 585, 595, 647], "L": [74, 74, 87, 87, 94, 94, 129, 129, 136, 136, 140, 140, 161, 161, 179, 179, 202, 202, 208, 208, 234, 234, 250, 250, 265, 265, 279, 279, 288, 288, 324, 324, 338, 338, 352, 352, 366, 366, 423, 423, 559, 559, 565, 565, 591, 591, 622, 622]}, "dispersion_cm-1": {"(ζ, 0, 0)": {"ζ = 0": [0, 0, 0, 91, 91, 92, 94, 135, 135, 137, 151, 168, 171, 171, 181, 187, 191, 191, 199, 212, 221, 227, 227, 233, 247, 277, 280, 304, 304, 305, 323, 323, 332, 332, 336, 345, 352, 352, 357, 362, 538, 550, 559, 564, 596, 607, 633, 662], "ζ = 1/4*": [33, 46, 65, 89, 90, 103, 109, 119, 135, 141, 147, 157, 170, 172, 177, 180, 198, 200, 204, 215, 225, 229, 233, 248, 250, 273, 274, 275, 294, 302, 313, 319, 329, 335, 341, 354, 355, 360, 385, 426, 549, 553, 559, 566, 591, 600, 628, 643], "ζ = 1/2": [67, 79, 88, 93, 94, 103, 107, 113, 133, 136, 140, 149, 169, 169, 175, 177, 180, 202, 216, 220, 237, 239, 239, 249, 257, 266, 269, 283, 286, 295, 299, 308, 308, 336, 352, 357, 360, 380, 412, 506, 539, 544, 571, 573, 584, 585, 595, 647]}, "(ζ, ζ, 0)": {"ζ = 0": [0, 0, 0, 91, 91, 92, 94, 135, 135, 137, 151, 168, 171, 171, 181, 187, 191, 191, 199, 212, 221, 227, 227, 233, 247, 277, 280, 304, 304, 305, 323, 323, 332, 332, 336, 345, 352, 352, 357, 362, 538, 550, 559, 564, 596, 607, 633, 662], "ζ = 1/3*": [75, 75, 79, 95, 96, 96, 113, 121, 121, 136, 136, 155, 169, 169, 175, 175, 177, 219, 219, 224, 234, 239, 239, 259, 266, 266, 266, 286, 286, 289, 302, 321, 321, 328, 350, 350, 351, 351, 464, 464, 546, 559, 566, 566, 592, 593, 618, 618], "ζ = 1/2": [67, 79, 88, 93, 94, 103, 107, 113, 133, 136, 140, 149, 169, 169, 175, 177, 180, 202, 216, 220, 237, 239, 239, 249, 257, 266, 269, 283, 286, 295, 299, 308, 308, 336, 352, 357, 360, 380, 412, 506, 539, 544, 571, 573, 584, 585, 595, 647]}, "(0, 0, ζ)": {"ζ = 0": [0, 0, 0, 91, 91, 92, 92, 135, 135, 137, 151, 168, 168, 171, 171, 191, 191, 199, 199, 216, 221, 227, 227, 233, 253, 277, 280, 304, 304, 305, 323, 323, 332, 332, 336, 352, 352, 352, 357, 357, 538, 538, 559, 559, 596, 607, 648, 662], "ζ = 1/4*": [22, 22, 42, 69, 69, 111, 111, 114, 132, 132, 168, 169, 169, 176, 176, 194, 194, 200, 200, 205, 224, 234, 234, 234, 258, 275, 282, 289, 289, 299, 327, 327, 332, 332, 340, 351, 352, 352, 359, 359, 541, 541, 556, 556, 597, 605, 651, 661], "ζ = 1/2": [45, 45, 45, 45, 81, 81, 125, 125, 125, 125, 173, 173, 173, 173, 187, 187, 199, 199, 199, 199, 231, 231, 261, 261, 261, 261, 268, 268, 290, 290, 330, 330, 330, 330, 346, 346, 356, 356, 356, 356, 549, 549, 549, 549, 601, 601, 658, 658]}}, "density_of_states": {"bin_width_cm-1": 40, "percent_of_modes": [1, 5, 8, 10, 11, 11, 10, 9, 11, 3, 2, 1, 0, 4, 8, 3, 1]}, "mean_frequency_cm-1": 284, "mean_frequency_by_element_cm-1": {"Zn": 175, "Rh": 279, "F": 303}, "debye_temperature_of_the_mean_frequency_K": 546, "widest_gap_cm-1": 31, "branch_groups": [{"branches": 40, "range_cm-1": [0, 506], "kinetic_energy_percent": {"F": 74, "Zn": 15, "Rh": 11}}, {"branches": 8, "range_cm-1": [537, 662], "kinetic_energy_percent": {"F": 79, "Rh": 21}}], "zero_point_energy_meV_per_atom": 52.9, "vibrational_free_energy_meV_per_atom": {"50 K": 53, "100 K": 50, "200 K": 39, "298 K": 18, "600 K": -84, "1000 K": -276}, "vibrational_entropy_J_per_K_mol_atoms": {"50 K": 1.8, "100 K": 6.5, "200 K": 16.2, "298 K": 23.9, "600 K": 39.6, "1000 K": 52.0}, "isochoric_heat_capacity_J_per_K_mol_atoms": {"50 K": 3.9, "100 K": 10.1, "200 K": 17.6, "298 K": 20.8, "600 K": 23.7, "1000 K": 24.5}, "isochoric_specific_heat_at_298_K_J_per_g_K": 0.59, "mean_on_site_force_constant_N_per_m": {"Zn": 150, "Rh": 726, "F": 131}, "rms_displacement_along_one_axis_at_298_K_Å": {"Zn": 0.103, "Rh": 0.085, "F": 0.118}, "rms_displacement_along_one_axis_at_0_K_Å": {"Zn": 0.045, "Rh": 0.034, "F": 0.064}, "rms_displacement_by_axis_at_298_K_Å": {"Zn": {"c": 0.097, "perpendicular to c": 0.105}, "Rh": {"c": 0.08, "perpendicular to c": 0.087}, "F": {"c": 0.12, "perpendicular to c": 0.117}}}, "structure": {"cell": {"a": 4.905, "c": 9.239}, "sites": [["Zn", "2c", "1/3", "2/3", 0.25], ["Rh", "2b", 0, 0, 0], ["F", "12i", 0.0113, 0.3227, 0.1218]], "relaxed_in": "r²SCAN", "starting_structure": "a calculated one from the Alexandria database"}, "ground_state": {"method": "r²SCAN", "program": "dft", "energy_above_hull_meV_per_atom": 6, "magnetic_order": "antiferromagnetic"}, "notes_on_the_results": {"notes": ["The optical frequencies at Γ are without the shift of the longitudinal modes, which takes none above the highest.", "The zone's boundary is listed only where a wave doubles the cell. The softest mode there has 44% of its kinetic energy on F, 33% on Rh and 24% on Zn, and moves the atoms mostly perpendicular to c.", "The forces are those of its calculated antiferromagnetic order at 0 K.", "The remaining notes are on the crystal's structure and ground state.", "The crystal lies 6 meV per atom above another structure of this formula, one from the Materials Project in space group R-3.", "Without a U, the gap in r²SCAN of a compound with moments on an open d shell can be several times too narrow.", "The ground state leaves out spin–orbit coupling, which is strong on Rh, and can change or remove the moments, and with them the order and any gap."]}, "run_times": {"this_property": ["r²SCAN single point, 43 runs (spin-polarised): from 37 s (16 atoms, 384 k-points) to 8.2 min (32 atoms, 192 k-points) on 16 vCPUs, summing to 3.0 h.", "PBEsol+U single point, 4 runs (16 atoms, spin-polarised): from 5 s to 13 s (both of those: 75 k-points) on 4 vCPUs, summing to 40 s.", "PBEsol+U single point (16 atoms, 256 k-points, spin-polarised): 15 s on 16 vCPUs (Intel Xeon).", "PBEsol+U search for the lowest filling of the orbitals, 2 runs (16 atoms, 18 k-points, spin-polarised, light settings): 7 to 18 s each on 4 vCPUs (AMD EPYC).", "PBEsol+U relaxation (16 atoms, 75 k-points, spin-polarised, 5 steps): 10 s on 16 vCPUs (Intel Xeon).", "PBEsol+U single point with band energies, 2 runs (16 atoms, 256 k-points, spin-polarised): 13 s (bands at 19 k-points) and 19 s (bands at 71 k-points) on 16 vCPUs (Intel Xeon).", "PBEsol+U DFPT permittivity and Born charges with their ground state (16 atoms, 150 k-points, further k-points of its own for the field's response, spin-polarised): 78 s on 16 vCPUs (Intel Xeon).", "phonopy, phonon spectrum and thermal properties from given force constants (16 atoms): 5 s on 4 vCPUs (AMD EPYC).", "phonopy, phonon density of states from given force constants (16 atoms): 4 s on 4 vCPUs (AMD EPYC).", "phonopy, phonon dispersion from given force constants (16 atoms): 2 s on 4 vCPUs (AMD EPYC).", "Together these used 48 vCPU-hours."]}}